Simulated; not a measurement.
{"formula": "CaNiSn2", "space_group": "P2_1/m", "property": "electric field gradients and quadrupole couplings", "method": {"name": "r²SCAN", "program": "our DFT code", "known_error": "In our tests on 74 crystals, 83 quadrupole couplings of various elements lay typically 10% from the measured ones, and within 25% four times in five, though small ones can be far off."}, "notes": ["The gradients are for atoms at rest. Vzz is the tensor's principal value of largest size. A coupling is the size of eQVzz/h, for the isotope's tabulated quadrupole moment Q (Stone, IAEA, INDC(NDS)-0833, 2021). A site's number counts its element's sites in the structure's order.", "Spin–orbit coupling is left out, which can move the gradients at and beside Sn. In our tests it moved some heavy elements' by next to nothing, and Bi's in Bi₂Se₃ by over half.", "The gradient at Ni is less sure than the known error says. In our repeats of gradients over 0.3 × 10²¹ V/m² that passed our other checks, our DFT code's and VASP's sizes differed by over a quarter at 17 of 48 sites of Ni and 12 of 44 of Ir, against 4% of all others."], "caution": "Some of these results are doubtful; see the notes after them.", "values": {"sites": {"Ca": {"Vzz_1e21_V_per_m2": 1.29, "asymmetry": 0.29, "Vzz_axis": "at 68° to its shortest bond (to Sn)", "isotope": "43Ca", "quadrupole_coupling_size_MHz": 1.28, "highest_NQR_line_MHz": 0.271}, "Ni": {"Vzz_1e21_V_per_m2": -2.1, "asymmetry": 0.44, "isotope": "61Ni", "quadrupole_coupling_size_MHz": 8.21, "highest_NQR_line_MHz": 4.23}, "Sn1": {"Vzz_1e21_V_per_m2": -6.58, "asymmetry": 0.73}, "Sn2": {"Vzz_1e21_V_per_m2": -11.7, "asymmetry": 0.09}}}, "structure": {"cell": {"a": 4.441, "b": 4.426, "c": 9.584, "beta": 103.27}, "sites": [["Ca", "2e", 0.1126, 0.25, 0.2226], ["Ni", "2e", 0.3204, 0.25, 0.6418], ["Sn", "2e", 0.4505, 0.25, 0.9064], ["Sn", "2e", 0.7493, 0.25, 0.4984]], "relaxed_in": "r²SCAN", "starting_structure": "a calculated one from the Alexandria database"}, "ground_state": {"method": "r²SCAN", "program": "our DFT code", "energy_above_hull_meV_per_atom": 10, "magnetic_order": "none"}, "notes_on_the_results": {"notes": ["At Ni, Sn1 and Sn2, a coarser mesh of k-points may change the gradient by up to a quarter, or by 0.04 × 10²¹ V/m² where it is small.", "The remaining notes are on the crystal's structure and ground state.", "The crystal's structure is within 0.1 Å of space group Cmcm."]}, "run_times": {"this_property": ["Our DFT code, r²SCAN single point with electric field gradients, 2 runs (8 atoms): 16 s (1,080 k-points) and 39 s (2,280 k-points) on 16 vCPUs."]}}